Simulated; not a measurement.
{"formula": "SrAl2Sb2O7", "space_group": "R32", "property": "dielectric response", "method": {"name": "r²SCAN perturbation theory, at 0 K", "program": "dft", "known_error": "In our tests against measurements, in r²SCAN, electronic permittivities of main-group and closed-shell compounds were typically 4% too high (65 crystals), and static ones under 20 were 4% off (85, mostly measured at room temperature)."}, "notes": ["The indices and the reflectance, at normal incidence, hold well below the gap and above the vibrations, and the polarisability is by Clausius and Mossotti's relation. A single permittivity is a mean over directions, and the single index and the reflectance follow from the mean electronic permittivity. The principal indices are listed lowest first, and the birefringence is their spread.", "Tensors have x along a and y in the plane of a and b, and a Born tensor is that of the atom at its site's listed position, with a row for each direction of the field. An element's sites are numbered in the structure's order.", "The listed frequencies are harmonic, at Γ and transverse, with each degenerate set given once. Stability away from Γ wasn't calculated.", "The static permittivity is for a cell that keeps its shape, so it leaves out any part from a piezoelectric strain.", "The values leave out spin–orbit coupling.", "The remaining notes are on the crystal's structure and ground state.", "The gap in r²SCAN is typically 20 to 30% too narrow, by our tests."], "values": {"static_permittivity": 7.86, "electronic_permittivity": 3.3, "ionic_permittivity": 4.55, "refractive_index": 1.82, "principal_refractive_indices": [1.727, 1.861, 1.861], "birefringence": 0.134, "reflectance_below_the_gap": 0.084, "electronic_polarisability_Å3_per_formula_unit": 20.1, "static_permittivity_tensor": [[8.78, 0, 0], [0, 8.78, 0], [0, 0, 6.02]], "electronic_permittivity_tensor": [[3.46, 0, 0], [0, 3.46, 0], [0, 0, 2.98]], "born_charges_e": [{"site": "Sr", "mean": 2.65, "tensor": [[2.45, 0, 0], [0, 2.45, 0], [0, 0, 3.06]]}, {"site": "Al", "mean": 2.59, "tensor": [[2.85, -0.34, 0], [0.34, 2.85, 0], [0, 0, 2.09]]}, {"site": "Sb", "mean": 2.65, "tensor": [[2.92, -0.04, 0], [0.04, 2.92, 0], [0, 0, 2.13]]}, {"site": "O1", "mean": -1.99, "tensor": [[-1.9, 0, 0], [0, -1.9, 0], [0, 0, -2.18]]}, {"site": "O2", "mean": -1.86, "tensor": [[-2.13, -0.58, 0.31], [-0.72, -1.9, 0.67], [0.02, 0.42, -1.55]]}], "infrared_active_frequencies_cm-1": [53, 105, 125, 151, 211, 227, 248, 254, 360, 383, 554, 554, 568, 715, 717, 748, 981], "permittivity_that_each_adds": [0.26, 0.03, 1.67, 0.64, 0.03, 0.22, 0.0, 0.06, 0.19, 0.26, 0.11, 0.29, 0.22, 0.06, 0.47, 0.0, 0.04], "other_optical_frequencies_cm-1": [127, 254, 436, 680, 758], "highest_polar_longitudinal_frequency_cm-1": 1006}, "structure": {"cell": {"a": 5.36, "c": 23.355}, "sites": [["Sr", "3a", 0, 0, 0], ["Al", "6c", 0, 0, 0.4263], ["Sb", "6c", 0, 0, 0.2214], ["O", "3b", 0, 0, 0.5], ["O", "18f", -0.0002, 0.613, 0.0672]], "relaxed_in": "r²SCAN", "starting_structure": "a calculated one, made by putting other elements into a structure from the Materials Project or the Crystallography Open Database and relaxing it with the learned potential PET-OMat"}, "ground_state": {"method": "r²SCAN", "program": "dft", "energy_above_hull_meV_per_atom": 25, "magnetic_order": "none"}, "notes_on_the_results": {"notes": ["Of the 4.55 that the ions add to the mean permittivity, 1.67 comes from the vibration at 125 cm⁻¹ (kinetic energy 57% Sr and 34% O), 0.64 from that at 151 cm⁻¹ (76% Sr and 16% O) and 0.47 from that at 717 cm⁻¹ (65% O and 35% Al). The lowest vibration that adds 0.1 or more is at 53 cm⁻¹ (60% Sb and 30% O), and adds 0.26. The polar vibrations' mean frequency, weighted by what each adds and taken over inverse squares, is 137 cm⁻¹.", "The lowest optical vibration's kinetic energy is 60% Sb and 30% O, and the highest one's 81% O and 19% Al."]}, "run_times": {"this_property": ["r²SCAN DFPT Γ-point phonons, permittivity and Born charges with their ground state (12 atoms, 49 k-points, further k-points of its own for the field's response): 29 s on 16 vCPUs (AMD EPYC)."]}}